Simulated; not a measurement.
{"formula": "Ca2La3Zn3", "space_group": "Immm", "property": "relaxed structure and formation energy", "method": {"name": "r²SCAN", "program": "dft", "known_error": "On alloys and other crystals with few anions or none in our tests, it missed measured formation enthalpies by 0.05 eV per atom and volumes by 1.5% on average. Its competing phases and elements may have used any of our builds. Put on one zero, their energies agreed within 0.13 meV per atom in nine of ten, but about one magnetic run in fifty ended in another state."}, "notes": ["A learned potential took the relaxation's first steps, and DFT finished it. No distortion of lower symmetry was looked for, except any that an order of spins or orbitals brings, so the crystal may be unstable against one.", "The states at the Fermi level are averaged over about 0.1 eV.", "A label such as La1 counts that element's sites, in the structure's order.", "The formation energy is relative to fcc Ca, double hcp La and hcp Zn.", "Our list of phases has no other structure of this formula, so none was compared."], "values": {"formation_energy_eV_per_atom": -0.2, "energy_above_hull_meV_per_atom": null, "cohesive_energy_eV_per_atom": 2.75, "band_gap_eV": 0.0, "states_at_fermi_level_per_eV_per_atom": 0.73, "unenhanced_sommerfeld_coefficient_mJ_per_K2_per_mol_of_atoms": 1.72, "density_g_per_cm3": 4.8, "volume_Å3_per_atom": 29.99, "magnetic_order": "antiferromagnetic", "kind_of_order_is_decided_in_this_method": true, "net_moment_μB_per_formula_unit": 0.0, "dimensions_of_bonding": 3, "is_polar": false, "nearest_neighbours_Å": {"Ca–Zn": 3.15, "La–Zn": 3.18}, "neighbours": {"Ca": "2 Zn at 3.15 Å (73° apart), 6 Ca (4 at 3.65 and 2 at 3.76 Å) and 2 La at 3.68 Å", "La1": "8 Zn (4 at 3.18 and 4 at 3.30 Å) and 6 La at 3.76 Å", "La2": "6 Zn (2 at 3.22 and 4 at 3.30 Å), 2 Ca at 3.68 Å and 4 La at 3.76 Å", "Zn1": "8 La (4 at 3.22 and 4 at 3.30 Å)", "Zn2": "2 Ca at 3.15 Å and 6 La (2 at 3.18 and 4 at 3.30 Å)"}, "shortest_distances_of_other_pairs_Å": {"Zn–Zn": 3.74}, "lowest_mixture_of_other_formulas": [{"formula": "CaLaZn2", "space_group": "Fm-3m", "share_of_atoms": 0.5, "formation_energy_eV_per_atom": -0.322, "structure_is_from": "the Materials Project"}, {"formula": "La2Zn", "space_group": "I4/mmm", "share_of_atoms": 0.375, "formation_energy_eV_per_atom": null, "structure_is_by_analogy": true}, {"formula": "Ca", "share_of_atoms": 0.125}], "energy_above_that_mixture_meV_per_atom": null}, "structure": {"cell": {"a": 3.764, "b": 5.43, "c": 23.479}, "sites": [["Ca", "4i", 0, 0, 0.2171], ["La", "2a", 0, 0, 0], ["La", "4j", 0.5, 0, 0.389], ["Zn", "2c", 0.5, 0.5, 0], ["Zn", "4j", 0.5, 0, 0.1093]], "relaxed_in": "r²SCAN", "before_relaxation": {"source": "a calculated one from the Alexandria database", "space_group": "Immm", "cell": {"a": 3.752, "b": 5.458, "c": 23.441}, "sites": [["Ca", "4i", 0, 0, 0.2185], ["La", "2a", 0, 0, 0], ["La", "4j", 0.5, 0, 0.3886], ["Zn", "2c", 0.5, 0.5, 0], ["Zn", "4j", 0.5, 0, 0.11]]}}, "notes_on_the_results": {"notes": ["The hull is built from a list of measured and predicted phases of these elements, in the same method. Most of those were relaxed by a learned potential and then loosely by DFT, which in a few left the potential's cell as it was. Unlike the crystal, the competing phases and elements weren't searched for opposed orders of spins that no one atom holds, which could lower some of them.", "Each spin is spread over several atoms or lies between them. The spin density's absolute value adds up to 1.45 μB per formula unit, and the moments within atomic spheres, without their signs, to 0.25. The state that counts as parallel spins has a net moment of 0.39 μB per formula unit, though part of that state's own spin density is opposed, so that its absolute value adds up to 1.09. DFT often gives a metal weak moments that the real one lacks, so this one's may not be real."]}, "run_times": {"relaxation_and_ground_state": ["The learned potential PET-MAD, first guess at the structure, which DFT may not use (8 atoms): 14 s on 4 vCPUs (AMD EPYC).", "r²SCAN single point, 7 runs (8 atoms): from 10 s (192 k-points, light settings) to 99 s (192 k-points, spin-polarised, light settings) on 4 vCPUs (AMD EPYC), summing to 4.5 min.", "r²SCAN single point, 6 runs (spin-polarised): from 14 s (16 atoms, 120 k-points, light settings) to 1.8 min (16 atoms, 144 k-points, light settings) on 16 vCPUs, summing to 4.7 min.", "r²SCAN relaxation, 2 runs (8 atoms, 160 k-points): 15 s (5 steps) and 52 s (spin-polarised, 7 steps) on 16 vCPUs (AMD EPYC).", "r²SCAN single point, 14 runs (spin-polarised): from 42 s (8 atoms, 64 k-points, light settings) to 9.2 min (16 atoms, 240 k-points) on 4 vCPUs (Intel Xeon), summing to 49 min.", "r²SCAN single point with band energies (16 atoms, 240 k-points, bands at 138 k-points, spin-polarised): 6.8 min on 16 vCPUs (Intel Xeon).", "Together these used 6.9 vCPU-hours."]}}